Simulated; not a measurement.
{"material": "amorphous C₅₂Si₂₅H₂₃ at 2.574 g/cm³", "nominal_atomic_percent": {"C": 52.0, "H": 23.0, "Si": 25.0}, "how_its_cells_were_made": "Learned potentials (NEPs) cooled 6 melts of about 122 atoms (starting temperature 3900 to 4000 K) at 8.5 to 35 K/ps, at the stated density. Of several coolings of each, the amorphous one of lowest energy was annealed by the learned potential PET-MAD. The amorphous ones were 5 from NEP89 and 1 from the NEP fitted to PBEsol. VASP, in r²SCAN+rVV10 without spin, then relaxed each glass's atoms at 0 K. Springs hindered gas molecules from forming while it was hot. The density is an input. So fast a quench leaves far more dangling bonds than a real film has, and the composition may really crystallise or unmix.", "cells": 6, "density": {"method": "It's an input.", "g_per_cm3": 2.57}, "pressure": {"method": "The static pressure at that density, in r²SCAN+rVV10 by our DFT code.", "known_error": "It was within 1.5 GPa of VASP's in 19 films. It depends on the quench, and isn't a prediction of a deposited film's stress.", "gpa": 6.8}, "thermal_conductivity": {"method": "Calculated by the harmonic theory of Allen and Feldman, in r²SCAN+rVV10 without spin, by our plane-wave PAW DFT code. That relaxed each cell's atoms again at its volume, to 0.003 eV/Å, and found its force constants by perturbation theory, at 500 eV and the k-point (¼, ¼, ¼). They were interpolated to 4×4×4 wavevectors, with the long-ranged forces of the Born charges. Those forces are left out in cells 1, 3, 4, 5 and 6, and the levels there are smeared by 0.05 eV. A mode's diffusivity sums its couplings to the others by the heat flux, and we gave that sum's delta function a Gaussian's standard deviation of 1.9 to 2 meV, which is four spacings of the lower half of the modes. The modes have Bose–Einstein statistics, and the structure is frozen at every temperature. Anharmonicity, the long free paths of sound waves, any electrons' heat and a film's interfaces are left out.", "known_error": "It failed its check, and can read far too low. For 17 films of silicon nitride, silicon and carbon at room temperature, it gave a median 0.7 of the measured value, and 0.4 to 1.0 for eight in ten. It told them apart no better than one constant does. Hydrogenated silicon came out at a third of the measured value, and a bulk diamond-like carbon at under a tenth. Three carbon films read 0.8 to 1.5 at room temperature, and 0.4 to 0.9 at 100 K.", "numerical_tests": "In tests on ten networks' cells, more k-points moved the value at 300 K by 1% or less, and the Born charges' forces by up to 3%. Twice the atoms raised silicon's by 11%. VASP's force constants, with our own sum, agreed within about 1% in one cell.", "cautions": ["Some of these results are doubtful; see the notes after them."], "at_300_k_w_per_m_k": 1.08, "its_standard_error_over_the_cells": 0.02, "by_cell_at_300_k_w_per_m_k": {"1": 1.04, "2": 1.05, "3": 1.18, "4": 1.07, "5": 1.1, "6": 1.06}, "thermal_diffusivity_at_300_k_mm2_per_s": 0.525, "by_temperature_w_per_m_k": {"100 K": 0.43, "150 K": 0.679, "200 K": 0.861, "250 K": 0.991, "300 K": 1.08, "400 K": 1.2, "500 K": 1.27, "600 K": 1.31}, "notes_on_the_results": {"cautions": ["In cells 2 and 4, halving or doubling the Gaussian changes the value at 300 K by 10 to 11%.", "In every cell, halving or doubling the Gaussian changes the value at 100 K by 14 to 25%.", "Cell 3: Its response to a field was very uneven, or off by over 10% by the program's estimate, so it was run again without the field."]}}, "minimum_thermal_conductivity": {"method": "Cahill and Pohl's formula, for comparison, with the speeds of sound from Voigt's averages of VASP's r²SCAN+rVV10 elastic constants. For those a learned potential proposed how the ions follow a strain.", "known_error": "For 17 films, the value at 300 K was a median 0.75 of the measured one, and 0.55 to 1.5 for eight in ten. It told them apart no better than one constant does.", "longitudinal_and_transverse_speeds_km_per_s": [10.3, 5.93], "at_300_k_w_per_m_k": 1.8, "at_high_temperature_w_per_m_k": 2.9}, "thermodynamics": {"method": "Our harmonic sums over the same r²SCAN+rVV10 modes of our DFT code, at constant volume.", "known_error": "They weren't checked against measurements. They leave out anharmonicity, expansion, the glass transition and the configurational entropy.", "heat_capacity_j_per_g_k": {"100 K": 0.171, "150 K": 0.337, "200 K": 0.504, "250 K": 0.661, "300 K": 0.802, "400 K": 1.03, "500 K": 1.2, "600 K": 1.32}, "vibrational_entropy_at_300_k_j_per_k_and_mole_of_atoms": 7.52, "zero_point_energy_mev_per_atom": 165.0}, "vibrations": {"method": "Our sums over the same harmonic r²SCAN+rVV10 modes and Allen–Feldman diffusivities of our DFT code, with the cells pooled. A participation ratio is 1 where all atoms share a mode's energy equally.", "known_error": "They weren't checked against measurements. In four cells of various glasses, VASP's wavenumbers agreed within about 5 cm⁻¹ (root mean square). So small a cell describes the lowest band poorly, and overstates a localised mode's participation ratio.", "columns": ["per cent of the modes", "their mean diffusivity in mm²/s", "per cent of the conductivity at 300 K", "their mean participation ratio at Γ", "per cent of the infrared intensity at Γ, by the Born charges of cell 2"], "by_wavenumber_per_cm": {"0 to 200": [5.2, 1.354, 29.9, 0.29, 1.2], "200 to 400": [18.2, 0.682, 45.8, 0.34, 3.4], "400 to 600": [15.3, 0.393, 17.3, 0.33, 11.9], "600 to 800": [16.6, 0.162, 5.1, 0.26, 34.0], "800 to 1000": [16.0, 0.084, 1.6, 0.16, 31.5], "1000 to 1200": [9.7, 0.034, 0.2, 0.09, 9.0], "1200 to 1400": [7.2, 0.02, 0.1, 0.06, 3.4], "1400 to 1600": [3.8, 0.01, 0.0, 0.04, 1.2], "1600 to 1800": [0.3, 0.005, 0.0, 0.05, 0.0], "1800 to 2000": [0.1, 0.0, 0.0, 0.01, 0.0], "2200 to 2400": [0.3, 0.0, 0.0, 0.01, 0.0], "2800 to 3000": [1.9, 0.001, 0.0, 0.01, 2.3], "3000 to 3200": [4.9, 0.001, 0.0, 0.01, 1.6], "3200 to 3400": [0.3, 0.0, 0.0, 0.01, 0.2]}}, "run_times": ["r²SCAN+rVV10 relaxation, perturbation theory and Allen–Feldman sums in our DFT code, 5 runs (121 to 123 atoms): 452 to 626 s each on 16 vCPUs (AMD EPYC).", "r²SCAN+rVV10 relaxation, perturbation theory with a field and Allen–Feldman sums in our DFT code, 2 runs (121 to 122 atoms): 551 to 692 s each on 16 vCPUs (AMD EPYC)."]}